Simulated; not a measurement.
{"material": "amorphous Ca₂Sc₂O₅ on 4H-SiC", "family": "amorphous insulators on GaN and silicon carbide", "design": {"channel": "4H-SiC", "host": "Ca", "guest": "Sc", "share": 0.5, "nitrogen": 0}, "what": "one cell of amorphous Ca₂Sc₂O₅", "formula": "Ca24Sc24O60", "method": "Quenched from the melt with the learned potential PET-MAD, which also gave the vibrations, and relaxed with its cell in r²SCAN (our DFT code). The gap with vibrations is from one snapshot, so its difference from the gap at rest is noisy. A gap is at Γ. It passes over one filled level for every 20 anions, and up to as many empty ones that are spread over fewer than ten atoms. Our DFT code is version 0.2.0, and VASP is version 6.6.1, in our patched build r10. PET-MAD gives forces in two ways, as the gradient of its energy and by a quicker direct prediction, which needn't agree with it. This cell was quenched with the gradient, and the glasses in the method's own check against measurements with the direct forces. The optical permittivity is from r²SCAN in VASP.", "check_against_measurements": {"summary": "Barriers for holes were compared with 18 photoemission values from three groups, mostly of simple oxides on GaN. A change of insulator within one group's values was 0.63 eV off, against 1.03 eV for predicting no change, but among the metal oxides alone it was hardly better than predicting no change. Barriers for electrons failed the same check (1.6 eV off, no better than no change), and oxynitrides, the interface's own dipole and the other properties are unchecked.", "properties": {"barrier for holes": {"bar": "missed, with an error in a change of 0.63 eV, where 0.5 was allowed and predicting no change gives 1.03", "least_change_taken_as_resolved": "0.65 eV"}}, "failed": {"barrier for electrons": "an error in a change of 1.63 eV, against a bar of 0.50 and 1.60 for predicting no change"}}, "known_limit": "Against 12 measured cases on GaN and SiC, ten of this method's conduction edges were within about 0.8 eV, as often high as low. MgO's was about 3 eV too low, and that of an oxide of Al and Ti 1.5 eV too high. So a change in the barrier for electrons between insulators was no better than predicting none.", "caveats": ["By our own rule, a cell is partly crystallised if its cations' strongest Bragg peak is over half a perfect crystal's. Glassy ones have 0.15 to 0.4 of it, and some lie between.", "The hybrid's gaps of these glasses can miss those of real films by about 2 eV either way. Silica's is 9.9 eV against a measured 8.9 (Afanas'ev and Stesmans, 2000), and MgO's barriers on GaN are 2.3 eV for holes and 0.1 for electrons, against a measured 1.2 and 2.8 (Supardan and colleagues, 2019)."], "quench_ps": 13.8, "partly_crystallised": false, "density_g_cm3": 3.186, "optical_permittivity_zz": 3.591, "gap_ev": {"r2scan": 4.136, "hse06": 5.089, "dielectric_dependent_pbe0": 6.073, "dielectric_dependent_pbe0_with_vibrations": 5.818}, "cations": {"Ca": {"anions_around": 5.5, "median_bond_angstrom": 2.363}, "Sc": {"anions_around": 5.292, "median_bond_angstrom": 2.082}}, "largest_force_left_ev_angstrom": 0.03, "structure_from_learned_potential": {"lattice_angstrom": [[11.634, 0.0, 0.0], [0.0, 11.634, 0.0], [0.0, 0.0, 11.634]], "sites_fractional": [["O", 0.0573, 0.4689, 0.8162], ["O", 0.4141, 0.5146, 0.0481], ["O", 0.844, 0.4684, 0.0403], ["Sc", 0.8748, 0.7898, 0.151], ["O", 0.5905, 0.7665, 0.3838], ["O", 0.8877, 0.6697, 0.2814], ["Sc", 0.0518, 0.0034, 0.116], ["Sc", 0.6847, 0.5939, 0.7235], ["Ca", 0.7382, 0.029, 0.1315], ["O", 0.1992, 0.3247, 0.0158], ["Ca", 0.4074, 0.6575, 0.9169], ["O", 0.6311, 0.57, 0.2393], ["O", 0.5874, 0.9968, 0.0266], ["Sc", 0.8377, 0.6086, 0.9346], ["Sc", 0.4174, 0.9126, 0.6558], ["O", 0.7465, 0.8658, 0.241], ["Ca", 0.4161, 0.9326, 0.1016], ["Sc", 0.2054, 0.906, 0.2844], ["O", 0.9635, 0.7944, 0.5276], ["O", 0.5959, 0.6275, 0.8644], ["Ca", 0.8283, 0.1469, 0.4904], ["Ca", 0.452, 0.3127, 0.627], ["Ca", 0.1473, 0.7461, 0.0659], ["Sc", 0.9245, 0.9297, 0.6259], ["O", 0.7487, 0.7002, 0.0617], ["O", 0.6901, 0.1363, 0.3263], ["Ca", 0.2111, 0.9476, 0.8798], ["O", 0.3205, 0.1153, 0.9648], ["O", 0.0413, 0.8539, 0.761], ["O", 0.8951, 0.9312, 0.0374], ["Ca", 0.7957, 0.7557, 0.4344], ["O", 0.9475, 0.4121, 0.5895], ["O", 0.2132, 0.9204, 0.1009], ["O", 0.7685, 0.2581, 0.638], ["Sc", 0.9202, 0.1259, 0.8933], ["O", 0.145, 0.0825, 0.2374], ["Ca", 0.6311, 0.8185, 0.9276], ["O", 0.6119, 0.4423, 0.6601], ["O", 0.0348, 0.2141, 0.7899], ["Ca", 0.4946, 0.0953, 0.892], ["O", 0.8561, 0.1788, 0.076], ["O", 0.769, 0.9621, 0.5443], ["O", 0.2118, 0.9956, 0.438], ["Sc", 0.6712, 0.3205, 0.7766], ["Ca", 0.6744, 0.0414, 0.6966], ["Ca", 0.5658, 0.5494, 0.4201], ["Ca", 0.3774, 0.3815, 0.9255], ["O", 0.8212, 0.2668, 0.8639], ["O", 0.4274, 0.1648, 0.2805], ["O", 0.9699, 0.3667, 0.2432], ["Sc", 0.2099, 0.4509, 0.714], ["O", 0.4884, 0.9735, 0.5093], ["Ca", 0.6433, 0.9598, 0.3944], ["Sc", 0.5733, 0.2584, 0.2983], ["O", 0.4, 0.6208, 0.3678], ["O", 0.1358, 0.5962, 0.178], ["Sc", 0.6226, 0.7351, 0.2051], ["Sc", 0.7742, 0.4096, 0.5564], ["O", 0.2992, 0.4276, 0.5596], ["O", 0.5357, 0.9272, 0.7796], ["Sc", 0.848, 0.2416, 0.2486], ["Sc", 0.0604, 0.675, 0.312], ["Ca", 0.2738, 0.21, 0.1578], ["Ca", 0.0602, 0.437, 0.0882], ["O", 0.0748, 0.074, 0.9617], ["O", 0.3468, 0.1865, 0.5205], ["O", 0.5075, 0.3578, 0.4201], ["O", 0.9255, 0.1134, 0.3238], ["O", 0.6944, 0.3271, 0.1843], ["Sc", 0.941, 0.3618, 0.7599], ["O", 0.8062, 0.4931, 0.7854], ["Ca", 0.8084, 0.4979, 0.2379], ["Sc", 0.9145, 0.8508, 0.8738], ["O", 0.2664, 0.3683, 0.2683], ["O", 0.5076, 0.7607, 0.0823], ["Sc", 0.4184, 0.7842, 0.409], ["O", 0.2699, 0.9831, 0.6982], ["O", 0.7534, 0.5931, 0.5448], ["O", 0.7984, 0.7395, 0.8116], ["Sc", 0.1838, 0.2107, 0.8975], ["Sc", 0.3146, 0.326, 0.4202], ["O", 0.0646, 0.547, 0.4258], ["O", 0.6063, 0.3486, 0.9415], ["Ca", 0.1652, 0.8424, 0.5762], ["O", 0.978, 0.705, 0.9707], ["Sc", 0.078, 0.1078, 0.3972], ["O", 0.15, 0.6227, 0.6478], ["O", 0.3081, 0.5254, 0.8193], ["O", 0.1995, 0.7616, 0.379], ["O", 0.2568, 0.7695, 0.9135], ["O", 0.56, 0.1964, 0.7447], ["Ca", 0.3237, 0.5368, 0.2093], ["Ca", 0.5973, 0.5253, 0.0467], ["Sc", 0.0111, 0.387, 0.4162], ["Ca", 0.1284, 0.6622, 0.825], ["O", 0.1252, 0.2626, 0.4536], ["Ca", 0.9698, 0.609, 0.5962], ["O", 0.8208, 0.3474, 0.4043], ["Sc", 0.3758, 0.0603, 0.4124], ["O", 0.0383, 0.842, 0.213], ["O", 0.2732, 0.2861, 0.7652], ["O", 0.3592, 0.7748, 0.5711], ["Sc", 0.7594, 0.3181, 0.0199], ["Ca", 0.1855, 0.1526, 0.6302], ["O", 0.3817, 0.9131, 0.2931], ["Ca", 0.2539, 0.6016, 0.4948], ["O", 0.0075, 0.0587, 0.5565], ["O", 0.8488, 0.0001, 0.7928]]}, "structure_after_r2scan": {"lattice_angstrom": [[11.583, -0.128, 0.041], [-0.128, 11.681, -0.197], [0.041, -0.197, 11.566]], "sites_fractional": [["O", 0.0121, 0.4808, 0.8568], ["O", 0.424, 0.5263, 0.039], ["O", 0.8265, 0.4642, 0.0403], ["Sc", 0.8771, 0.7827, 0.1413], ["O", 0.5893, 0.7643, 0.3863], ["O", 0.8891, 0.6666, 0.2731], ["Sc", 0.0568, 0.9985, 0.1163], ["Sc", 0.6899, 0.5942, 0.7222], ["Ca", 0.747, 0.0257, 0.1425], ["O", 0.1986, 0.3266, 0.0164], ["Ca", 0.4075, 0.6627, 0.9106], ["O", 0.6276, 0.571, 0.2307], ["O", 0.5959, 0.0128, 0.0307], ["Sc", 0.8769, 0.5747, 0.914], ["Sc", 0.4175, 0.9188, 0.6604], ["O", 0.7509, 0.8628, 0.2455], ["Ca", 0.4239, 0.9516, 0.1137], ["Sc", 0.2033, 0.9057, 0.2871], ["O", 0.961, 0.7979, 0.5289], ["O", 0.5907, 0.6483, 0.8468], ["Ca", 0.8279, 0.146, 0.49], ["Ca", 0.4561, 0.3123, 0.6195], ["Ca", 0.1603, 0.7455, 0.0679], ["Sc", 0.9222, 0.9336, 0.6289], ["O", 0.7434, 0.7084, 0.0546], ["O", 0.689, 0.1312, 0.3339], ["Ca", 0.2167, 0.9501, 0.8825], ["O", 0.323, 0.1248, 0.9624], ["O", 0.0461, 0.8545, 0.7611], ["O", 0.8982, 0.9308, 0.0373], ["Ca", 0.7973, 0.7544, 0.4277], ["O", 0.9477, 0.4169, 0.5981], ["O", 0.2188, 0.9254, 0.0997], ["O", 0.778, 0.2617, 0.6433], ["Sc", 0.916, 0.1168, 0.9054], ["O", 0.1482, 0.0826, 0.2403], ["Ca", 0.6278, 0.8323, 0.9334], ["O", 0.6104, 0.4383, 0.6553], ["O", 0.0268, 0.2166, 0.8005], ["Ca", 0.502, 0.1118, 0.8994], ["O", 0.8581, 0.1788, 0.0755], ["O", 0.7685, 0.966, 0.5495], ["O", 0.2094, 0.0015, 0.4402], ["Sc", 0.6651, 0.3221, 0.7766], ["Ca", 0.6794, 0.0464, 0.7069], ["Ca", 0.5616, 0.5491, 0.4143], ["Ca", 0.3726, 0.3864, 0.9261], ["O", 0.8043, 0.2451, 0.8643], ["O", 0.4327, 0.1433, 0.2637], ["O", 0.9705, 0.3715, 0.2427], ["Sc", 0.2091, 0.4468, 0.7062], ["O", 0.4832, 0.9716, 0.5088], ["Ca", 0.6434, 0.9558, 0.4001], ["Sc", 0.5728, 0.247, 0.2963], ["O", 0.3945, 0.6192, 0.3717], ["O", 0.1433, 0.5943, 0.1757], ["Sc", 0.6231, 0.7371, 0.2008], ["Sc", 0.7728, 0.41, 0.5584], ["O", 0.3069, 0.4366, 0.5615], ["O", 0.5355, 0.9369, 0.7854], ["Sc", 0.8523, 0.2441, 0.2485], ["Sc", 0.0612, 0.673, 0.3085], ["Ca", 0.2753, 0.2062, 0.1524], ["Ca", 0.0589, 0.4374, 0.0823], ["O", 0.0777, 0.0745, 0.9641], ["O", 0.3454, 0.1913, 0.5109], ["O", 0.5075, 0.3531, 0.4164], ["O", 0.9264, 0.1152, 0.3211], ["O", 0.6958, 0.316, 0.1897], ["Sc", 0.9239, 0.3471, 0.7604], ["O", 0.7868, 0.4707, 0.7903], ["Ca", 0.8026, 0.4956, 0.2372], ["Sc", 0.9189, 0.8359, 0.8714], ["O", 0.2867, 0.3653, 0.2617], ["O", 0.5077, 0.7775, 0.0827], ["Sc", 0.4164, 0.7842, 0.4134], ["O", 0.27, 0.9911, 0.6988], ["O", 0.755, 0.5903, 0.5422], ["O", 0.8352, 0.6996, 0.7883], ["Sc", 0.1816, 0.2101, 0.8969], ["Sc", 0.3133, 0.3318, 0.4196], ["O", 0.0602, 0.5525, 0.4263], ["O", 0.5953, 0.3429, 0.9422], ["Ca", 0.1628, 0.8579, 0.5734], ["O", 0.9855, 0.7099, 0.9782], ["Sc", 0.0778, 0.1132, 0.397], ["O", 0.1388, 0.5972, 0.6547], ["O", 0.2903, 0.5267, 0.8269], ["O", 0.1958, 0.7654, 0.3845], ["O", 0.2608, 0.7745, 0.9084], ["O", 0.5555, 0.1954, 0.7355], ["Ca", 0.3324, 0.5362, 0.2039], ["Ca", 0.612, 0.539, 0.026], ["Sc", 0.0082, 0.3924, 0.4198], ["Ca", 0.1321, 0.6607, 0.8275], ["O", 0.1262, 0.2718, 0.4517], ["Ca", 0.9595, 0.6189, 0.604], ["O", 0.8234, 0.3453, 0.4069], ["Sc", 0.3775, 0.0586, 0.4084], ["O", 0.0439, 0.8395, 0.2119], ["O", 0.2653, 0.2873, 0.7606], ["O", 0.3518, 0.7783, 0.5772], ["Sc", 0.7476, 0.3089, 0.0214], ["Ca", 0.1896, 0.1507, 0.6267], ["O", 0.3789, 0.9061, 0.2967], ["Ca", 0.2474, 0.6076, 0.5001], ["O", 0.0076, 0.0619, 0.5577], ["O", 0.8456, 0.9839, 0.7988]]}, "run_times": ["r²SCAN and HSE06 on the channel's crystal in our DFT code (8 atoms): 8 s on 16 vCPUs (Intel Xeon).", "melt and quench of the insulator on the channel with PET-MAD, 10 runs (279 atoms): 762 to 2,380 s each on 16 vCPUs (AMD EPYC, Intel Xeon).", "r²SCAN relaxation of the stack in our DFT code, 10 runs (375 atoms): 216 to 611 s each on 16 vCPUs (AMD EPYC, Intel Xeon).", "melt, quench and vibrations of the glass with PET-MAD, on its energy's gradient, 6 runs (108 atoms): 1,648 to 3,803 s each on 4 vCPUs (AMD EPYC, Intel Xeon).", "r²SCAN relaxation of the glass in our DFT code, 6 runs (108 atoms): 116 to 347 s each on 16 vCPUs (AMD EPYC, Intel Xeon).", "levels of the glass in our DFT code, once with HSE06 and twice with dielectric-dependent PBE0, 6 runs (108 atoms): 269 to 684 s each on 16 vCPUs (AMD EPYC, Intel Xeon)."]}